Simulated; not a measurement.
{"formula": "Ba2Sc2Sb2S", "space_group": "I4/mmm", "property": "a calculation that gave no result", "of": {"calculation": "magnetocrystalline anisotropy", "settings": {"functional": "r2SCAN", "self-consistent": false}}, "method": {"name": "magnetocrystalline anisotropy, for the crystal as relaxed in r²SCAN+rVV10", "program": "dft"}, "caution": "The crystal's structure or ground state is in some doubt; see the notes after the results.", "structure": {"cell": {"a": 4.903, "c": 17.602}, "sites": [["Ba", "4e", 0, 0, 0.1748], ["Sc", "4c", 0, 0.5, 0], ["Sb", "4e", 0, 0, 0.3846], ["S", "2a", 0, 0, 0]], "relaxed_in": "r²SCAN+rVV10", "starting_structure": "a calculated one from the Alexandria database"}, "ground_state": {"method": "r²SCAN+rVV10", "program": "dft", "energy_above_hull_meV_per_atom": 49, "magnetic_order": "ferromagnetic", "kind_of_order_is_decided_in_this_method": false}, "notes_on_the_results": {"notes": ["The anisotropy is not settled, since the spins' response to spin–orbit coupling could not be solved.", "The remaining notes are on the crystal's structure and ground state.", "The magnetic order is undecided, since the lowest states are too close to rank with confidence. DFT often gives a metal weak moments that the real one lacks, so this one's may not be real."]}, "run_times": {"this_calculation": ["r²SCAN single point with force-theorem magnetic anisotropy, stopped by an error (7 atoms, 243 k-points, spin-polarised): 25 s on 16 vCPUs (AMD EPYC)."]}}